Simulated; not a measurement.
{"formula": "Sc2IrGa8", "space_group": "P4/mmm", "property": "orbital make-up of the electronic states", "method": {"name": "r²SCAN, with Löwdin's projections of the states", "program": "our DFT code", "known_error": "In our tests on 61 crystals, our DFT code and VASP agreed within 0.05 eV on a centre and 1 point on a share nine times in ten, but another choice of orbitals often changes a share by 10 to 60% of itself, and typically moves a centre by 0.1 eV, or by 0.3 for an early metal's d and 0.7 for a metal's p."}, "notes": ["Our DFT code projects the states on free atoms' orbitals, made orthogonal by Löwdin's method, and our own script averages over energy, so counts and shares are approximate.", "A shell's centre is the mean energy of the middle 80% of its filled states, over all its element's atoms, and its marks are the means around their 10% and 90% points. Its count includes its share of the bonds, so a formally empty shell has one too.", "Energies are from the Fermi level, and states are counted down to −12 eV, or −17 for Sc 3d, Ga 4s and Ga 4p. A shell may have gaps between its marks, so its centre is a mean and needn't be a level. Weight in a distant band can pull a mark far out, and the centre too.", "Densities of states are of both spins, and are converged to about 5%, except beside narrow peaks and in dips. Those at the Fermi level are averaged over about 0.1 eV, so beside a steep edge they take in its tail.", "The rest of the states lies in shells that aren't named, such as most elements' outer s, or in no orbital, as between the atoms. Most metals' empty p shells aren't projected on, so their neighbours' counts and shares take in part of that weight.", "The d shell of Sc is wide enough to take in part of the neighbours' states, so its weight in the filled states and at the Fermi level can be too high.", "These states are calculated without spin–orbit coupling, which would split Ir 5d."], "structure": {"cell": {"a": 4.166, "c": 10.764}, "sites": [["Sc", "2g", 0, 0, 0.3123], ["Ir", "1a", 0, 0, 0], ["Ga", "2e", 0, 0.5, 0.5], ["Ga", "2h", 0.5, 0.5, 0.3084], ["Ga", "4i", 0, 0.5, 0.1298]], "relaxed_in": "r²SCAN", "starting_structure": "a calculated one from the Alexandria database"}, "values": {"filled_shells": {"Sc 3d": {"electrons_per_atom": 2.1, "centre_eV": -2.39, "lower_mark_eV": -6.5, "upper_mark_eV": -0.5}, "Ir 5d": {"electrons_per_atom": 8.1, "centre_eV": -3.59, "lower_mark_eV": -5.9, "upper_mark_eV": -1.6}, "Ga 4s": {"electrons_per_atom": 1.1, "centre_eV": -6.77, "lower_mark_eV": -10.1, "upper_mark_eV": -2.5}, "Ga 4p": {"electrons_per_atom": 2.1, "centre_eV": -4.01, "lower_mark_eV": -8.8, "upper_mark_eV": -1.0}}, "states_at_the_fermi_level_per_eV_per_atom": 0.32, "mean_states_per_eV_per_atom_in_ranges_from_the_fermi_level": {"−1.5 to 0 eV": 0.34, "−0.3 to 0 eV": 0.29, "0 to 0.3 eV": 0.34, "0 to 1.5 eV": 0.37}, "shares_at_the_fermi_level_percent": {"Ga 4p": 46, "Sc 3d": 26, "Ga 4s": 16, "Ir 5d": 8, "the rest": 4}, "states_at_the_fermi_level_per_eV_per_atom_of_its_element": {"Sc 3d": 0.46, "Ir 5d": 0.3, "Ga 4s": 0.072, "Ga 4p": 0.2}}, "ground_state": {"method": "r²SCAN", "program": "our DFT code", "energy_above_hull_meV_per_atom": 1, "magnetic_order": "none"}, "notes_on_the_results": {"notes": ["Within 1.5 eV of the Fermi level the density of states, per eV and atom and averaged over about 0.1 eV, is highest (0.50) at +1.45 eV. Within 1.5 eV of the Fermi level it is lowest (0.26) at −0.30 eV."]}, "run_times": {"this_property": ["Our DFT code, r²SCAN single point with density of states (11 atoms, 324 k-points, 1,536-point k-mesh for the density of states): 23 s on 16 vCPUs (Intel Xeon)."]}}